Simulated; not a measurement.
{"formula": "Ca2SnTe4", "space_group": "Pnma", "property": "electric field gradients and quadrupole couplings", "method": {"name": "r²SCAN+rVV10", "program": "dft", "known_error": "In our tests on 74 crystals, 83 quadrupole couplings of various elements lay typically 10% from the measured ones, and within 25% four times in five, though small ones can be far off."}, "notes": ["The gradients are for atoms at rest. Vzz is the tensor's principal value of largest size. A coupling is the size of eQVzz/h, for the isotope's tabulated quadrupole moment Q (Stone, IAEA, INDC(NDS)-0833, 2021). A site's number counts its element's sites in the structure's order.", "Spin–orbit coupling is left out, which can move the gradients at and beside Sn and Te. In our tests it moved some heavy elements' by next to nothing, and Bi's in Bi₂Se₃ by over half.", "The remaining notes are on the crystal's structure and ground state.", "Without spin–orbit coupling, a narrow gap in r²SCAN+rVV10 of a compound of Sb, Te, Hg or Tl can be too wide as well as too narrow.", "With spin–orbit coupling a gap in r²SCAN+rVV10 is usually too narrow, so it needn't be nearer the real one than the gap without."], "caution": "The crystal's structure or ground state is in some doubt; see the notes after the results.", "values": {"sites": {"Ca1": {"Vzz_1e21_V_per_m2": -0.55, "asymmetry": 0.76, "Vzz_axis": "at 17° to its shortest bond (to Te)", "isotope": "43Ca", "quadrupole_coupling_size_MHz": 0.546, "highest_NQR_line_MHz": 0.11}, "Ca2": {"Vzz_1e21_V_per_m2": 0.6, "asymmetry": 0.09, "Vzz_axis": "at 88° to its shortest bond (to Te)", "isotope": "43Ca", "quadrupole_coupling_size_MHz": 0.592, "highest_NQR_line_MHz": 0.127}, "Sn": {"Vzz_1e21_V_per_m2": -1.36, "asymmetry": 0.19}, "Te1": {"Vzz_1e21_V_per_m2": 50.9, "asymmetry": 0.18}, "Te2": {"Vzz_1e21_V_per_m2": 55.9, "asymmetry": 0.1}, "Te3": {"Vzz_1e21_V_per_m2": 50.5, "asymmetry": 0.1}}}, "structure": {"cell": {"a": 15.521, "b": 9.131, "c": 7.354}, "sites": [["Ca", "4a", 0, 0, 0], ["Ca", "4c", 0.2314, 0.25, 0.4876], ["Sn", "4c", 0.4104, 0.25, 0.902], ["Te", "4c", 0.0734, 0.25, 0.75], ["Te", "4c", 0.4079, 0.25, 0.2726], ["Te", "8d", 0.1721, 0.5157, 0.2381]], "relaxed_in": "r²SCAN+rVV10", "starting_structure": "a guess, made by putting other elements into another crystal's structure, and relaxing or resizing it with learned potentials"}, "ground_state": {"method": "r²SCAN+rVV10", "program": "dft", "energy_above_hull_meV_per_atom": 62, "magnetic_order": "none"}, "notes_on_the_results": {"notes": ["The remaining notes are on the crystal's structure and ground state.", "The ground state's band edges weren't searched for again with spin–orbit coupling, so its gap with that may be too wide."]}, "run_times": {"this_property": ["r²SCAN+rVV10 single point with electric field gradients (28 atoms, 40 k-points): 40 s on 16 vCPUs (Intel Xeon)."]}}